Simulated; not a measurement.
{"formula": "GaSnAsO6", "space_group": "P-31c", "property": "refractive index and optical absorption", "method": {"name": "r²SCAN by independent particles, moved to HSE06's gap, without excitons, local fields, phonons or spin–orbit coupling", "program": "dft", "known_error": "In our tests on 54 crystals with direct gaps over 1.2 eV, it missed the refractive index measured below the gap by 3% on average, while Abbe numbers were about a quarter too high, and absorption near the edge was often only half the measured."}, "notes": ["The onsets share the error of HSE06's gap. In our tests on 31 oxides and halides of Zn, Cd, Ga, In, Ge, Sn or Sb, HSE06's gap was nearly always narrower than the measured one, by 0.55 eV on average.", "The remaining notes are on the crystal's structure and ground state.", "The gap of an oxide of Zn, Cd, In or tetravalent Sn in r²SCAN is often half the real one."], "values": {"refractive_index_at_long_wavelengths": 1.96, "electronic_permittivity": 3.86, "refractive_index_at_589_nm": 2.0, "refractive_index_at_589_nm_by_polarisation": {"across c": 2.01, "along c": 1.98}, "birefringence_at_long_wavelengths": 0.036, "birefringence_at_589_nm": 0.03, "abbe_number": 31, "onset_of_direct_absorption_at_1_per_μm_eV": 3.26, "onset_above_band_gap_eV": 0.14, "onset_of_direct_absorption_at_10_per_μm_eV": 5.6, "direct_absorption_at_589_nm_per_μm": 0, "efficiency_of_an_ideal_solar_cell_0.5_μm_thick_by_direct_absorption_percent": 2.2}, "structure": {"cell": {"a": 4.902, "c": 8.804}, "sites": [["Ga", "2c", "1/3", "2/3", 0.25], ["Sn", "2b", 0, 0, 0], ["As", "2d", "2/3", "1/3", 0.25], ["O", "12i", 0.0189, 0.3615, 0.6336]], "relaxed_in": "r²SCAN", "starting_structure": "a calculated one from the Alexandria database"}, "ground_state": {"method": "r²SCAN", "program": "dft", "energy_above_hull_meV_per_atom": 31, "magnetic_order": "none"}, "notes_on_the_results": {"notes": ["Every transition is moved up by 1.11 eV, which makes the least direct gap 3.17 eV, as in HSE06. The band gap in HSE06 is 3.13 eV, and without phonons nothing is absorbed between the two.", "The transition across r²SCAN's least direct gap, at Γ, is allowed: its Kane energy 2|p|²/m is 1.51 eV, as a mean over polarisations (0.00 across c and 4.5 along c).", "Some polarisation reaches 1 per μm at 3.18 eV, and at 3.66 eV all of them do, a spread of 0.48 eV. By axis, it is first reached at 3.66 eV across c and 3.18 eV along c.", "Up to 10 eV, the mean ε₂, smoothed by 0.1 eV, has peaks of 2.2 at 6.9 eV, 2.5 at 7.7 eV and 2.8 at 9.3 eV.", "Sunlight (AM1.5G) offers 1.2 mA/cm² above the band gap of 3.13 eV, of which a film 500 nm thick on a mirror, with no reflection at its front, absorbs 0.9. With only the radiative loss of a perfect absorber with that gap, a film's efficiency would be 2.2%."]}, "run_times": {"this_property": ["HSE06 single point with band energies (18 atoms, 75 k-points, bands at 3 k-points): 43 s on 16 vCPUs (AMD EPYC).", "r²SCAN single point with independent-particle optics, 2 runs (18 atoms, 144 k-points): 14 s (1 k-point for the optics, 25 empty bands) and 8.1 min (45 empty bands, k·p interpolation between the k-points) on 4 vCPUs (AMD EPYC).", "Together these used 45 vCPU-minutes."]}}